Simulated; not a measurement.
{"formula": "SrHgAs2O7", "space_group": "P-1", "property": "orbital make-up of the electronic states", "method": {"name": "r²SCAN, with Löwdin's projections of the states", "program": "our DFT code", "known_error": "In our tests on 61 crystals, our DFT code and VASP agreed within 0.05 eV on a centre and 1 point on a share nine times in ten, but another choice of orbitals often changes a share by 10 to 60% of itself, and typically moves a centre by 0.1 eV, or by 0.3 for an early metal's d and 0.7 for a metal's p."}, "notes": ["Our DFT code projects the states on free atoms' orbitals, made orthogonal by Löwdin's method, and our own script averages over energy, so counts and shares are approximate.", "A shell's centre is the mean energy of the middle 80% of its filled states, over all its element's atoms, and its marks are the means around their 10% and 90% points. Its count includes its share of the bonds, so a formally empty shell has one too.", "What a shell has below the lowest energy that is counted, as in the 2s bands of N, O and F, is left out, so its count can be short.", "Energies are from the valence-band top, and states are counted down to −12 eV, or −17 for Hg 5d and As 4s. A shell may have gaps between its marks, so its centre is a mean and needn't be a level. Weight in a distant band can pull a mark far out, and the centre too.", "The shares of the highest filled and the lowest empty state are means over any states that are degenerate with them. Those within 0.3 eV can differ, since a flatter band nearby can outweigh that state.", "The empty d shell of Sr is projected on for the shares, and not for the counts.", "The d shell of Sr is wide enough to take in part of the neighbours' states, so its weight in the filled states can be too high.", "These states are calculated without spin–orbit coupling, which would split Hg 5d.", "The remaining notes are on the crystal's structure and ground state.", "The gap in r²SCAN is typically 20 to 30% too narrow, by our tests."], "caution": "Some of these results are doubtful; see the notes after them.", "values": {"filled_shells": {"Hg 5d": {"electrons_per_atom": 9.9, "centre_eV": -4.64, "lower_mark_eV": -5.8, "upper_mark_eV": -2.3}, "As 4s": {"electrons_per_atom": 0.5, "centre_eV": -8.73, "lower_mark_eV": -9.8, "upper_mark_eV": -6.1}, "As 4p": {"electrons_per_atom": 1.2, "centre_eV": -4.87, "lower_mark_eV": -7.3, "upper_mark_eV": -2.6}, "O 2p": {"electrons_per_atom": 5.0, "centre_eV": -2.62, "lower_mark_eV": -6.2, "upper_mark_eV": -0.8}}, "shares_within_0.3_eV_of_the_valence_band_top_percent": {"O 2p": 76, "Hg 5d": 20, "As 4p": 1, "Sr 4d": 1, "the rest": 3}, "shares_within_0.3_eV_of_the_conduction_band_bottom_percent": {"O 2p": 18, "As 4s": 8, "As 4p": 2, "Hg 5d": 1, "the rest": 71}, "shares_of_the_highest_filled_state_percent": {"O 2p": 78, "Hg 5d": 20, "Sr 4d": 1, "the rest": 2}, "shares_of_the_lowest_empty_state_percent": {"O 2p": 15, "As 4s": 8, "As 4p": 2, "Hg 5d": 1, "the rest": 75}}, "structure": {"cell": {"a": 5.822, "b": 7.292, "c": 7.545, "alpha": 101.49, "beta": 89.76, "gamma": 98.96}, "sites": [["Sr", "2i", 0.1826, 0.2719, 0.4383], ["Hg", "2i", 0.189, 0.1736, 0.9066], ["As", "2i", 0.2912, 0.6678, 0.8792], ["As", "2i", 0.3152, 0.7755, 0.3174], ["O", "2i", 0.0859, 0.8065, 0.8655], ["O", "2i", 0.1089, 0.9141, 0.3235], ["O", "2i", 0.2192, 0.4488, 0.7621], ["O", "2i", 0.2583, 0.6308, 0.4622], ["O", "2i", 0.2896, 0.6237, 0.1011], ["O", "2i", 0.4107, 0.1085, 0.6588], ["O", "2i", 0.4399, 0.2239, 0.153]], "relaxed_in": "r²SCAN", "starting_structure": "a calculated one from the Materials Project"}, "ground_state": {"method": "r²SCAN", "program": "our DFT code", "energy_above_hull_meV_per_atom": 0, "magnetic_order": "none"}, "notes_on_the_results": {"notes": ["The rest of the states lies in shells that aren't named, such as most elements' outer s, or in no orbital, as between the atoms. At the conduction-band bottom it is so large that the named shells are a poor description. Most metals' empty p shells aren't projected on, so their neighbours' counts and shares take in part of that weight."]}, "run_times": {"this_property": ["Our DFT code, r²SCAN single point with density of states, 2 runs (22 atoms, 80 k-points, 640-point k-mesh for the density of states): 75 s to 1.9 min each on 16 vCPUs (AMD EPYC).", "Of these, the runs added for the analysis of the shells (methods run: r²SCAN) used 30 vCPU-minutes.", "Of these, the runs added for the analysis of the band edges (methods run: r²SCAN) used 20 vCPU-minutes.", "A calculation may also rest on runs that weren't added for it."]}}